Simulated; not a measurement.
{"formula": "HfNiPd", "space_group": "Amm2", "property": "orbital make-up of the electronic states", "method": {"name": "r²SCAN, with Löwdin's projections of the states", "program": "our DFT code", "known_error": "In our tests on 61 crystals, our DFT code and VASP agreed within 0.05 eV on a centre and 1 point on a share nine times in ten, but another choice of orbitals often changes a share by 10 to 60% of itself, and typically moves a centre by 0.1 eV, or by 0.3 for an early metal's d and 0.7 for a metal's p."}, "notes": ["Our DFT code projects the states on free atoms' orbitals, made orthogonal by Löwdin's method, and our own script averages over energy, so counts and shares are approximate.", "A shell's centre is the mean energy of the middle 80% of its filled states, over all its element's atoms, and its marks are the means around their 10% and 90% points. Its count includes its share of the bonds, so a formally empty shell has one too.", "Energies are from the Fermi level, and states are counted down to −12 eV, or −17 for Hf 5d. A shell may have gaps between its marks, so its centre is a mean and needn't be a level. Weight in a distant band can pull a mark far out, and the centre too.", "Densities of states are of both spins, and are converged to about 5%, except beside narrow peaks and in dips. Those at the Fermi level are averaged over about 0.1 eV, so beside a steep edge they take in its tail.", "The rest of the states lies in shells that aren't named, such as most elements' outer s, or in no orbital, as between the atoms. Most metals' empty p shells aren't projected on, so their neighbours' counts and shares take in part of that weight.", "These states are calculated without spin–orbit coupling, which would split Hf 5d."], "values": {"filled_shells": {"Hf 5d": {"electrons_per_atom": 3.0, "centre_eV": -2.94, "lower_mark_eV": -5.3, "upper_mark_eV": -0.6}, "Ni 3d": {"electrons_per_atom": 8.9, "centre_eV": -1.83, "lower_mark_eV": -3.3, "upper_mark_eV": -1.0}, "Pd 4d": {"electrons_per_atom": 9.2, "centre_eV": -4.03, "lower_mark_eV": -5.3, "upper_mark_eV": -2.1}}, "states_at_the_fermi_level_per_eV_per_atom": 0.37, "mean_states_per_eV_per_atom_in_ranges_from_the_fermi_level": {"−1.5 to 0 eV": 1.09, "−0.3 to 0 eV": 0.35, "0 to 0.3 eV": 0.54, "0 to 1.5 eV": 0.61}, "shares_at_the_fermi_level_percent": {"Hf 5d": 43, "Ni 3d": 24, "Pd 4d": 9, "the rest": 23}, "states_at_the_fermi_level_per_eV_per_atom_of_its_element": {"Hf 5d": 0.48, "Ni 3d": 0.27, "Pd 4d": 0.099}}, "structure": {"cell": {"a": 4.015, "b": 3.614, "c": 12.686}, "sites": [["Hf", "2a", 0, 0, 0], ["Hf", "2b", 0.5, 0, 0.2024], ["Ni", "2a", 0, 0, 0.3422], ["Ni", "2a", 0, 0, 0.6799], ["Pd", "2b", 0.5, 0, 0.5306], ["Pd", "2b", 0.5, 0, 0.8544]], "relaxed_in": "r²SCAN", "starting_structure": "a calculated one from the Alexandria database"}, "ground_state": {"method": "r²SCAN", "program": "our DFT code", "energy_above_hull_meV_per_atom": 101, "magnetic_order": "none"}, "notes_on_the_results": {"notes": ["Within 1.5 eV of the Fermi level the density of states, per eV and atom and averaged over about 0.1 eV, is highest (2.44) at −1.45 eV. It stays above half of that from −2.53 to −0.98 eV, which reaches beyond those 1.5 eV. Within 1.5 eV of the Fermi level it is lowest (0.31) at −0.10 eV."]}, "run_times": {"this_property": ["Our DFT code, r²SCAN single point with density of states (6 atoms, 900 k-points, 5,776-point k-mesh for the density of states): 49 s on 16 vCPUs (AMD EPYC)."]}}